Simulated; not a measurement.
{"case": "P in place of Ge at the interface of PdGe(001) on Ge(111)", "method": "The results below are calculated by density functional theory, and not measured. Each follows the name of its functional. The learned potential PET-MAD relaxed 263 starting structures. From its lowest, undistorted sites and displacements of the best, r²SCAN in our DFT code (PAW, 500 eV, Gaussian smearing of 0.1 eV) relaxed 33 to 0.02 eV/Å on a shifted 3×2 k-mesh, and gave the listed sites' values on 6×4. The slab has a dipole correction. Its two ends are held, at the distance that PET-MAD's relaxation or else the clean cell gave, unless r²SCAN's stress across it was over 0.3 GPa and so reset that. HSE06, also in our DFT code, ran on the whole cell at r²SCAN's structures. Its value is its difference from r²SCAN on 2×1, added to r²SCAN's. Taking that on 2×1 with another shift instead moves the energies and shifts that are given by up to 0.04 eV. For 3 of HSE06's sites our DFT code warned that a state with a gap or unpaired electrons might lie lower, which wasn't pursued. Band edges are the bulk crystal's in the same functional, placed in the cell by the potential at its atoms. A site has spin only where a moment is given. Nothing has spin–orbit coupling.", "check_against_measurements": "This method failed its check against measurements: r²SCAN missed 14 segregation and partition energies at silicides and germanides by 0.46 eV (root mean square), against 0.28 eV for guessing zero, though nearly all of those rest on one study each and about half weren't at equilibrium. Its shifts at the lowest site missed 22 measured changes in the effective barrier, mostly at unknown densities of dopant, by 0.26 eV, against 0.29 eV for guessing no change, and had the right sign for only 11 of the 15 that were 0.1 eV or more. No measurement tested the segregation energy from the semiconductor's interior, which site is lowest, the barriers themselves, or any value in HSE06 or at the lower density.", "numerical_checks": "In 24 cases at contacts, r²SCAN single points in VASP came within 0.08 eV of our DFT code's for one segregation energy each and any shift, and a finer k-mesh moved those by up to 0.04 eV. A longer search found no lower site for that energy but for a form of Se in Si that only a dense sheet can take. A slab thinner by a fifth moved four dopants' energies at one contact by up to 0.07 eV from the semiconductor's interior and 0.13 eV from the metal's.", "limits": "This is one ordered interface at 0 K, with one dopant atom in each cell. It has no steps, dislocations, vacancies, clusters or second phases, which can dominate a real sample, and nothing tests whether so much of the dopant would dissolve.", "interface": "Calculated figures here are r²SCAN's, unless another method is named. PdGe (MnP type, space group Pnma, with a = 5.78, b = 3.56 and c = 6.28 Å before straining) is laid with its (001) face on Ge(111), and its [1 0 0] direction along the semiconductor's [1 −1 0]. The semiconductor has r²SCAN's own lattice, and the contact is strained to fit it, by +4.2% along that direction and −2.3% across it. That leaves it under a mean tension of 1.7 GPa, which a relaxed film lacks. That stress lowers a dopant's energy inside the contact by about 0.05 eV for each 5 Å³ that it adds, and does the opposite for one that shrinks the crystal. This orientation was picked because it fits a small cell, and needn't be the one in which a real film grows. The Ge ends in a plane of 6 Ge. The next plane has 6 Ge, and the one over it 4 Pd. At the interface, 2 Ge lie off the contact's own sites, and are counted with it. The bonds from the semiconductor to the contact, up to 1.2 times the sum of the covalent radii, are 6 Ge–Ge of 2.43 to 2.52 Å. The slab has 30 Å of the semiconductor under 15 Å of the contact. The contact's far face is held on the strained crystal's sites, and is bare. Hydrogen closes every bond of the semiconductor's far face. The learned potential PET-MAD searched over where each crystal ends and how the two lie, with single atoms of Pd and Ge added or removed, and r²SCAN relaxed 10 of its lowest structures. The lowest of those was taken. Short anneals with that potential then found no lower arrangement of the same atoms. The search may have missed a lower structure, and kept only abrupt ones, so any mixing or further reaction of the two crystals is left out. The structure wasn't compared with a measured one.", "definitions": "The segregation energy is that of the cell with P on the lowest site found at the interface, less that with it on the lowest found in one side's interior, both in place of Ge. It is negative where the dopant prefers the interface, which reaches from about 4.8 Å under the boundary to 4.1 Å over it. The boundary is the height at which Ge, below, meets PdGe. The energies in sites count from that lowest site at the interface. Every cell is neutral and has one dopant, so in an interior too the dopants form a sheet. Its carriers can pass to the other side, 1 to 2 nm away, so that reference isn't a bulk crystal's at a set Fermi level. The shift is the doped cell's barrier for electrons less the clean cell's, from the electrostatic potential at the deep atoms of each side, so that it includes any band bending in the first 1 to 2 nm. The barrier for holes changes by as much the other way. A barrier lies between the Fermi level and a band edge of bulk Ge, and is negative where the Fermi level is in that band. P was also tried in place of Pd or as an interstitial, with DFT only where the potential put that near the lowest. Sites that replace different atoms are compared at the chemical potentials that the crystals Ge and PdGe set.", "warnings": ["HSE06 had a coarse k-mesh here, on which other contacts' shifts were up to about 0.1 eV off.", "There is no value at a lower density, so how far the results are from a lone dopant's is untested.", "Some of these results are doubtful; see the notes after them."], "dopant_density_in_1e14_per_cm2": 1.2, "segregation_energy_eV": {"from the interior of Ge": {"r2SCAN": -1.2, "HSE06": -1.15}, "from the interior of PdGe": {"r2SCAN": -0.73, "HSE06": -0.8}}, "electron_barrier_shift_eV": {"r2SCAN": 0.09, "HSE06": 0.11}, "lowest_site_at_the_interface": {"relaxed_in": "r2SCAN", "place": "the first atomic layer of PdGe", "sort": "in place of Ge", "height_over_the_boundary_A": 0.8, "neighbours": "2 Ge at 2.29 to 2.38 Å and 2 Pd at 2.41 to 2.42 Å", "replaces_atom": 135, "moved_off_that_site_A": 0.7, "largest_move_of_another_atom_A": 1.0}, "partition_energy_eV": {"inside PdGe less inside Ge": {"r2SCAN": -0.47, "HSE06": -0.35}}, "barriers_eV": {"r2SCAN": {"clean": {"for electrons": 0.23, "for holes": 0.12}, "doped": {"for electrons": 0.32, "for holes": 0.03}}, "HSE06": {"clean": {"for electrons": 0.46, "for holes": 0.29}, "doped": {"for electrons": 0.57, "for holes": 0.18}}}, "sites": [{"relaxed_in": "r2SCAN", "place": "the interior of Ge", "sort": "in place of Ge", "height_over_the_boundary_A": -15.2, "neighbours": "4 Ge at 2.43 Å", "replaces_atom": 47, "counts_as_the_interface": false, "energy_eV": {"r2SCAN": 1.2, "HSE06": 1.15}, "raises_the_upper_ends_levels_against_the_lowers_by_eV": {"r2SCAN": 0.53}}, {"relaxed_in": "r2SCAN", "place": "the sixth atomic layer of Ge", "sort": "in place of Ge", "height_over_the_boundary_A": -8.6, "neighbours": "4 Ge at 2.42 to 2.43 Å", "replaces_atom": 81, "counts_as_the_interface": false, "energy_eV": {"r2SCAN": 1.03}, "raises_the_upper_ends_levels_against_the_lowers_by_eV": {"r2SCAN": 0.46}}, {"relaxed_in": "r2SCAN", "place": "the third atomic layer of Ge", "sort": "in place of Ge", "height_over_the_boundary_A": -4.6, "neighbours": "4 Ge at 2.40 to 2.43 Å", "replaces_atom": 104, "counts_as_the_interface": true, "energy_eV": {"r2SCAN": 0.77, "HSE06": 0.66}, "electron_barrier_shift_eV": {"r2SCAN": -0.35, "HSE06": -0.43}}, {"relaxed_in": "r2SCAN", "place": "the first atomic layer of Ge", "sort": "in place of Ge", "height_over_the_boundary_A": -1.5, "neighbours": "4 Ge at 2.38 to 2.39 Å", "replaces_atom": 110, "largest_move_of_another_atom_A": 0.7, "counts_as_the_interface": true, "energy_eV": {"r2SCAN": 0.38}, "electron_barrier_shift_eV": {"r2SCAN": -0.06}}, {"relaxed_in": "r2SCAN", "place": "the first atomic layer of Ge", "sort": "in place of Ge", "height_over_the_boundary_A": -1.4, "neighbours": "4 Ge at 2.39 to 2.42 Å", "replaces_atom": 118, "counts_as_the_interface": true, "energy_eV": {"r2SCAN": 0.49}, "electron_barrier_shift_eV": {"r2SCAN": -0.14}}, {"relaxed_in": "r2SCAN", "place": "the first atomic layer of PdGe", "sort": "in place of Ge", "height_over_the_boundary_A": 0.8, "neighbours": "2 Ge at 2.29 to 2.38 Å and 2 Pd at 2.41 to 2.42 Å", "replaces_atom": 135, "moved_off_that_site_A": 0.7, "largest_move_of_another_atom_A": 1.0, "counts_as_the_interface": true, "energy_eV": {"r2SCAN": 0.0, "HSE06": 0.0}, "electron_barrier_shift_eV": {"r2SCAN": 0.09, "HSE06": 0.11}}, {"relaxed_in": "r2SCAN", "place": "the first atomic layer of PdGe", "sort": "in place of Ge", "height_over_the_boundary_A": 1.1, "neighbours": "1 Ge at 2.33 Å and 4 Pd at 2.44 to 2.54 Å", "replaces_atom": 142, "counts_as_the_interface": true, "energy_eV": {"r2SCAN": 0.47}, "electron_barrier_shift_eV": {"r2SCAN": -0.01}}, {"relaxed_in": "r2SCAN", "place": "the interior of PdGe", "sort": "in place of Ge", "height_over_the_boundary_A": 9.8, "neighbours": "6 Pd at 2.45 to 2.56 Å", "replaces_atom": 158, "counts_as_the_interface": false, "energy_eV": {"r2SCAN": 0.73, "HSE06": 0.8}}, {"relaxed_in": "r2SCAN", "place": "the interior of PdGe", "sort": "in place of Ge", "height_over_the_boundary_A": 9.8, "neighbours": "6 Pd at 2.44 to 2.58 Å", "replaces_atom": 172, "counts_as_the_interface": false, "energy_eV": {"r2SCAN": 0.76}}], "change_in_an_electrons_potential_energy": {"about": "In r²SCAN, with the dopant on that lowest site: the median over the other atoms in slices of 4 Å, against the deep atoms of Ge.", "height_over_the_boundary_A": [-30, -26, -21, -18, -15, -10, -6, -2, 2, 6, 10, 14], "eV": [0.0, 0.0, 0.0, 0.0, 0.0, 0.0, 0.01, 0.02, -0.02, -0.08, -0.09, -0.09]}, "structures": {"about": "Cartesian positions in Å, both relaxed in r²SCAN. The doped one has the lowest site at the interface, and began from PET-MAD's relaxed structure. Atoms count from 1.", "cell": [[0.0, 6.9508, 0.0], [-12.0391, 0.0, 0.0], [0.0, 0.0, 61.9986]], "boundary_z": 39.52, "held_atoms": [1, 2, 7, 8, 13, 14, 19, 20, 25, 26, 31, 32, 37, 38, 39, 40, 41, 42, 160, 161, 163, 166, 174, 175, 177, 180, 188, 189, 191, 194, 202, 203, 205, 208], "clean": ["Ge -2.014 3.483 8.041", "Ge -0.007 4.641 8.821", "Ge -0.005 4.642 11.269", "Ge -10.038 5.800 12.089", "Ge -10.036 5.800 14.545", "Ge -8.030 0.006 15.365", "Ge -4.020 0.008 8.041", "Ge -2.014 1.166 8.821", "Ge -2.012 1.167 11.270", "Ge -0.005 2.324 12.089", "Ge -0.004 2.324 14.545", "Ge -10.036 3.482 15.365", "Ge -10.040 3.483 8.041", "Ge -8.033 4.641 8.821", "Ge -8.031 4.642 11.269", "Ge -6.025 5.800 12.089", "Ge -6.023 5.800 14.545", "Ge -4.017 0.006 15.365", "Ge -0.007 0.008 8.041", "Ge -10.040 1.166 8.821", "Ge -10.038 1.167 11.269", "Ge -8.031 2.324 12.089", "Ge -8.030 2.324 14.545", "Ge -6.023 3.482 15.365", "Ge -6.027 3.483 8.041", "Ge -4.020 4.642 8.821", "Ge -4.018 4.642 11.269", "Ge -2.012 5.800 12.089", "Ge -2.010 5.800 14.545", "Ge -0.004 0.006 15.365", "Ge -8.033 0.007 8.041", "Ge -6.027 1.166 8.821", "Ge -6.025 1.167 11.269", "Ge -4.018 2.324 12.089", "Ge -4.017 2.324 14.545", "Ge -2.010 3.482 15.365", "H -2.014 3.483 6.500", "H -4.020 0.008 6.500", "H -10.039 3.483 6.500", "H -0.007 0.008 6.500", "H -6.027 3.483 6.500", "H -8.033 0.007 6.500", "Ge -8.028 0.006 17.822", "Ge -6.021 1.164 18.643", "Ge -6.020 1.164 21.101", "Ge -4.014 2.322 21.922", "Ge -4.012 2.322 24.380", "Ge -2.004 3.479 25.197", "Ge -2.002 3.479 27.654", "Ge 0.004 4.634 28.481", "Ge 0.005 4.631 30.941", "Ge -10.038 5.798 31.770", "Ge -10.035 3.482 17.822", "Ge -8.028 4.639 18.643", "Ge -8.027 4.640 21.101", "Ge -6.019 5.796 21.921", "Ge -6.018 5.796 24.379", "Ge -4.011 0.004 25.200", "Ge -4.010 0.004 27.658", "Ge -2.006 1.165 28.481", "Ge -2.007 1.168 30.941", "Ge 0.013 2.306 31.756", "Ge -4.015 0.006 17.822", "Ge -2.009 1.164 18.643", "Ge -2.007 1.164 21.101", "Ge 0.000 2.321 21.921", "Ge 0.002 2.321 24.379", "Ge -10.031 3.479 25.200", "Ge -10.029 3.479 27.658", "Ge -8.026 4.641 28.481", "Ge -8.027 4.643 30.941", "Ge -6.006 5.782 31.756", "Ge -6.022 3.482 17.823", "Ge -4.015 4.639 18.642", "Ge -4.013 4.639 21.100", "Ge -2.007 5.797 21.920", "Ge -2.005 5.797 24.378", "Ge 0.000 0.003 25.202", "Ge 0.001 0.003 27.662", "Ge -10.027 1.159 28.473", "Ge -10.024 1.157 30.930", "Ge -8.020 2.324 31.745", "Ge -0.002 0.006 17.823", "Ge -10.034 1.164 18.642", "Ge -10.033 1.164 21.100", "Ge -8.026 2.322 21.920", "Ge -8.025 2.322 24.378", "Ge -6.019 3.479 25.202", "Ge -6.019 3.478 27.662", "Ge -4.008 4.635 28.473", "Ge -4.005 4.633 30.930", "Ge -2.001 5.800 31.745", "Ge -2.008 3.482 17.822", "Ge -0.002 4.639 18.643", "Ge 0.000 4.639 21.101", "Ge -10.033 5.797 21.922", "Ge -10.032 5.797 24.380", "Ge -8.024 0.004 25.197", "Ge -8.021 0.004 27.654", "Ge -6.016 1.159 28.481", "Ge -6.014 1.156 30.941", "Ge -4.019 2.323 31.770", "Ge -10.044 5.800 34.237", "Ge -8.002 0.001 34.972", "Ge -7.972 0.006 37.406", "Ge -6.016 1.117 38.404", "Ge -12.019 2.297 34.216", "Ge -10.020 3.476 35.035", "Ge -10.028 3.510 37.502", "Ge -8.069 4.721 38.389", "Ge -5.999 5.772 34.216", "Ge -4.001 0.001 35.035", "Ge -4.008 0.034 37.502", "Ge -2.049 1.245 38.389", "Ge -8.020 2.326 34.199", "Ge -6.042 3.467 35.100", "Ge -6.059 3.470 37.604", "Ge -3.971 4.622 38.174", "Ge -2.001 5.801 34.199", "Ge -0.023 -0.009 35.100", "Ge -0.039 -0.006 37.604", "Ge -9.991 1.147 38.174", "Ge -4.024 2.325 34.237", "Ge -1.983 3.477 34.972", "Ge -1.953 3.481 37.406", "Ge 0.004 4.593 38.404", "Pd -9.516 3.121 41.665", "Pd -7.870 0.491 42.195", "Ge -11.780 4.125 40.841", "Ge -10.158 1.315 43.276", "Pd -0.222 4.978 44.608", "Ge -9.840 4.219 43.993", "Pd -6.009 5.166 41.631", "Pd -4.597 2.411 42.196", "Ge -8.404 5.219 40.841", "Ge -7.149 3.073 42.799", "Pd -9.184 6.589 44.766", "Ge -6.809 5.960 43.988", "Pd 0.010 1.691 41.631", "Pd -10.616 5.886 42.196", "Ge -2.385 1.743 40.841", "Ge -9.845 0.797 40.574", "Ge -1.129 6.548 42.799", "Pd -3.165 3.113 44.766", "Ge -0.790 2.484 43.988", "Pd -3.496 6.597 41.665", "Pd -1.851 3.966 42.195", "Ge -5.760 0.649 40.841", "Ge -3.826 4.272 40.574", "Ge -4.138 4.790 43.276", "Pd -6.241 1.503 44.608", "Ge -3.820 0.743 43.993", "Pd -9.246 3.227 47.820", "Pd -7.772 0.627 48.549", "Pd -10.771 2.369 45.487", "Ge -11.709 4.006 47.106", "Ge -8.276 1.598 46.153", "Ge -10.190 1.365 49.270", "Pd -0.208 4.934 50.957", "Pd -9.267 3.209 54.044", "Pd -7.762 0.603 54.763", "Pd -10.760 2.326 51.637", "Ge -11.702 3.952 53.309", "Ge -9.830 4.197 50.207", "Ge -8.318 1.592 52.444", "Ge -10.197 1.346 55.499", "Pd -6.258 4.959 47.825", "Pd -4.731 2.373 48.552", "Pd -7.732 4.061 45.392", "Ge -8.663 5.679 47.114", "Ge -5.317 3.310 46.161", "Ge -7.171 3.092 49.279", "Pd -9.252 6.681 50.957", "Pd -6.257 4.947 54.044", "Pd -4.752 2.340 54.763", "Pd -7.749 4.072 51.629", "Ge -8.692 5.690 53.309", "Ge -6.825 5.946 50.207", "Ge -5.311 3.329 52.445", "Ge -7.188 3.083 55.499", "Pd -0.239 1.483 47.824", "Pd -10.751 5.848 48.552", "Pd -1.713 0.586 45.392", "Ge -2.644 2.203 47.114", "Ge -11.337 6.785 46.161", "Ge -1.151 6.567 49.279", "Pd -3.232 3.205 50.957", "Pd -0.237 1.471 54.044", "Pd -10.772 5.816 54.763", "Pd -1.729 0.596 51.629", "Ge -2.673 2.215 53.309", "Ge -0.805 2.470 50.207", "Ge -11.331 6.804 52.445", "Ge -1.168 6.559 55.499", "Pd -3.227 6.702 47.820", "Pd -1.753 4.102 48.549", "Pd -4.751 5.844 45.487", "Ge -5.689 0.531 47.106", "Ge -2.257 5.074 46.153", "Ge -4.170 4.841 49.270", "Pd -6.227 1.458 50.957", "Pd -3.247 6.685 54.044", "Pd -1.742 4.078 54.763", "Pd -4.740 5.801 51.637", "Ge -5.683 0.477 53.309", "Ge -3.811 0.721 50.207", "Ge -2.298 5.068 52.444", "Ge -4.178 4.821 55.499"], "doped": ["Ge -2.014 3.483 8.019", "Ge -0.007 4.641 8.799", "Ge 0.008 4.621 11.247", "Ge -10.023 5.776 12.067", "Ge -10.011 5.759 14.523", "Ge -8.002 -0.037 15.343", "Ge -4.020 0.008 8.019", "Ge -2.014 1.166 8.799", "Ge -1.999 1.146 11.247", "Ge 0.009 2.301 12.067", "Ge 0.022 2.283 14.523", "Ge -10.009 3.438 15.342", "Ge -10.040 3.483 8.019", "Ge -8.033 4.641 8.799", "Ge -8.018 4.621 11.247", "Ge -6.010 5.776 12.067", "Ge -5.998 5.759 14.523", "Ge -3.989 -0.037 15.343", "Ge -0.007 0.008 8.019", "Ge -10.040 1.166 8.799", "Ge -10.025 1.146 11.247", "Ge -8.017 2.301 12.067", "Ge -8.004 2.284 14.523", "Ge -5.996 3.438 15.342", "Ge -6.027 3.483 8.019", "Ge -4.020 4.642 8.798", "Ge -4.005 4.622 11.247", "Ge -1.997 5.776 12.067", "Ge -1.985 5.759 14.523", "Ge 0.024 -0.037 15.343", "Ge -8.033 0.007 8.019", "Ge -6.027 1.166 8.799", "Ge -6.012 1.146 11.247", "Ge -4.004 2.301 12.067", "Ge -3.991 2.284 14.522", "Ge -1.983 3.438 15.342", "H -2.014 3.483 6.478", "H -4.020 0.008 6.478", "H -10.039 3.483 6.478", "H -0.007 0.008 6.478", "H -6.027 3.483 6.478", "H -8.033 0.007 6.478", "Ge -7.990 -0.054 17.800", "Ge -5.981 1.100 18.621", "Ge -5.969 1.083 21.079", "Ge -3.961 2.239 21.900", "Ge -3.949 2.222 24.359", "Ge -1.938 3.375 25.175", "Ge -1.925 3.357 27.632", "Ge 0.081 4.510 28.460", "Ge 0.092 4.487 30.921", "Ge -9.956 5.646 31.766", "Ge -9.996 3.421 17.800", "Ge -7.988 4.576 18.619", "Ge -7.975 4.558 21.077", "Ge -5.967 5.713 21.898", "Ge -5.954 5.695 24.355", "Ge -3.946 -0.100 25.174", "Ge -3.933 -0.117 27.631", "Ge -1.924 1.035 28.447", "Ge -1.909 1.016 30.902", "Ge 0.098 2.159 31.729", "Ge -3.977 -0.054 17.801", "Ge -1.968 1.101 18.621", "Ge -1.956 1.084 21.080", "Ge 0.054 2.238 21.899", "Ge 0.067 2.220 24.357", "Ge -9.965 3.375 25.181", "Ge -9.953 3.356 27.641", "Ge -7.949 4.521 28.462", "Ge -7.939 4.509 30.923", "Ge -5.911 5.646 31.732", "Ge -5.983 3.421 17.800", "Ge -3.975 4.576 18.619", "Ge -3.962 4.558 21.077", "Ge -1.954 5.713 21.897", "Ge -1.941 5.696 24.354", "Ge 0.068 -0.102 25.175", "Ge 0.080 -0.122 27.632", "Ge -9.951 1.031 28.454", "Ge -9.939 1.008 30.911", "Ge -7.934 2.183 31.707", "Ge 0.036 -0.054 17.801", "Ge -9.994 1.100 18.621", "Ge -9.981 1.083 21.079", "Ge -7.973 2.239 21.900", "Ge -7.960 2.222 24.358", "Ge -5.953 3.377 25.183", "Ge -5.941 3.362 27.645", "Ge -3.926 4.515 28.454", "Ge -3.907 4.497 30.912", "Ge -1.903 5.657 31.745", "Ge -1.970 3.421 17.800", "Ge 0.038 4.575 18.620", "Ge 0.051 4.558 21.078", "Ge -9.979 5.712 21.898", "Ge -9.967 5.694 24.356", "Ge -7.958 -0.100 25.174", "Ge -7.945 -0.115 27.631", "Ge -5.936 1.037 28.455", "Ge -5.922 1.019 30.914", "Ge -3.909 2.175 31.722", "Ge -9.957 5.621 34.241", "Ge -7.912 -0.156 34.921", "Ge -7.907 -0.167 37.343", "Ge -5.936 0.929 38.332", "Ge -11.925 2.131 34.185", "Ge -9.935 3.276 35.029", "Ge -9.919 3.249 37.502", "Ge -7.884 4.457 38.103", "Ge -5.892 5.621 34.191", "Ge -3.890 -0.149 35.020", "Ge -3.892 -0.126 37.495", "Ge -1.942 1.085 38.435", "Ge -7.925 2.167 34.154", "Ge -5.906 3.286 34.993", "Ge -5.873 3.244 37.454", "Ge -3.852 4.463 38.138", "Ge -1.883 5.647 34.211", "Ge 0.089 -0.151 35.127", "Ge 0.111 -0.156 37.650", "Ge -9.842 0.917 38.406", "Ge -3.889 2.160 34.177", "Ge -1.870 3.317 34.979", "Ge -1.820 3.317 37.427", "Ge 0.149 4.437 38.407", "Pd -9.402 3.194 41.649", "Pd -7.762 0.742 42.364", "Ge -11.641 4.120 40.865", "Ge -10.164 1.379 43.102", "Pd -0.316 5.019 44.664", "Ge -9.893 4.295 43.926", "Pd -6.065 5.102 41.602", "Pd -4.700 2.356 42.214", "P -8.110 4.779 40.362", "Ge -7.161 3.150 42.926", "Pd -9.255 6.694 44.733", "Ge -6.854 5.999 43.973", "Pd -0.140 1.765 41.692", "Pd -10.945 5.997 42.357", "Ge -2.491 1.828 40.855", "Ge -9.336 -0.148 40.640", "Ge -1.290 6.631 42.858", "Pd -3.219 3.152 44.766", "Ge -0.834 2.558 43.989", "Pd -3.580 6.607 41.620", "Pd -1.842 4.091 42.207", "Ge -5.840 0.568 40.797", "Ge -3.869 4.221 40.561", "Ge -4.205 4.796 43.248", "Pd -6.234 1.543 44.706", "Ge -3.858 0.755 43.999", "Pd -9.300 3.260 47.808", "Pd -7.801 0.652 48.549", "Pd -10.775 2.395 45.413", "Ge -11.740 4.025 47.070", "Ge -8.330 1.646 46.147", "Ge -10.218 1.382 49.265", "Pd -0.227 4.955 50.961", "Pd -9.267 3.209 54.044", "Pd -7.762 0.603 54.763", "Pd -10.773 2.332 51.628", "Ge -11.702 3.952 53.309", "Ge -9.853 4.216 50.201", "Ge -8.327 1.597 52.448", "Ge -10.197 1.346 55.499", "Pd -6.301 5.007 47.839", "Pd -4.765 2.402 48.582", "Pd -7.784 4.110 45.404", "Ge -8.720 5.730 47.088", "Ge -5.342 3.371 46.196", "Ge -7.211 3.114 49.270", "Pd -9.265 6.698 50.960", "Pd -6.257 4.947 54.044", "Pd -4.752 2.340 54.763", "Pd -7.766 4.075 51.624", "Ge -8.692 5.690 53.309", "Ge -6.848 5.964 50.212", "Ge -5.316 3.332 52.444", "Ge -7.187 3.083 55.499", "Pd -0.261 1.528 47.800", "Pd -10.793 5.865 48.550", "Pd -1.759 0.637 45.384", "Ge -2.683 2.250 47.125", "Ge -11.371 6.839 46.142", "Ge -1.166 6.600 49.270", "Pd -3.238 3.220 50.962", "Pd -0.237 1.471 54.044", "Pd -10.772 5.816 54.763", "Pd -1.734 0.608 51.624", "Ge -2.673 2.215 53.309", "Ge -0.815 2.486 50.199", "Ge -11.335 6.806 52.446", "Ge -1.168 6.559 55.499", "Pd -3.263 6.745 47.829", "Pd -1.762 4.137 48.564", "Pd -4.793 5.866 45.492", "Ge -5.710 0.563 47.121", "Ge -2.327 5.102 46.182", "Ge -4.191 4.863 49.277", "Pd -6.259 1.478 50.959", "Pd -3.247 6.685 54.044", "Pd -1.742 4.078 54.763", "Pd -4.755 5.810 51.634", "Ge -5.683 0.477 53.309", "Ge -3.830 0.744 50.219", "Ge -2.305 5.077 52.444", "Ge -4.178 4.821 55.499"]}, "notes_on_the_results": {"warnings": ["In r²SCAN the Fermi level of the doped cell lies at or past a band edge of Ge. Carriers then limit the shift, which depends on the method's gap and the slab's thickness.", "In r²SCAN a site about halfway to the interior of Ge differs from the like site there by −0.16 eV, so that reference depends on its depth or its neighbours."]}, "run_times": ["r²SCAN relaxation in our DFT code (208 atoms): 1,014 s on 16 vCPUs (AMD EPYC).", "search of the dopant's sites with the learned potential PET-MAD (208 atoms): 711 s on 16 vCPUs (Intel Xeon).", "r²SCAN relaxation in our DFT code, 35 runs (208 to 209 atoms): 430 to 1,610 s each on 32 vCPUs (AMD EPYC).", "r²SCAN single point in our DFT code, 12 runs (2 to 208 atoms): 5 to 193 s each on 16 vCPUs (AMD EPYC).", "r²SCAN single point in our DFT code, 13 runs (208 atoms): 226 to 497 s each on 32 vCPUs (AMD EPYC).", "HSE06 single point in our DFT code, 10 runs (208 atoms): 274 to 352 s each on 32 vCPUs (AMD EPYC).", "r²SCAN band edges of a bulk crystal in our DFT code, 2 runs (2 atoms): 6 to 7 s each on 16 vCPUs (AMD EPYC).", "HSE06 band edges of a bulk crystal in our DFT code (2 atoms): 9 s on 16 vCPUs (AMD EPYC)."]}